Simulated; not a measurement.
{"formula": "Ba2SrPd", "space_group": "Immm", "property": "orbital make-up of the electronic states", "method": {"name": "r²SCAN+rVV10, with Löwdin's projections of the states", "program": "our DFT code", "known_error": "In our tests on 61 crystals, our DFT code and VASP agreed within 0.05 eV on a centre and 1 point on a share nine times in ten, but another choice of orbitals often changes a share by 10 to 60% of itself, and typically moves a centre by 0.1 eV, or by 0.3 for an early metal's d and 0.7 for a metal's p."}, "notes": ["Our DFT code projects the states on free atoms' orbitals, made orthogonal by Löwdin's method, and our own script averages over energy, so counts and shares are approximate.", "A shell's centre is the mean energy of the middle 80% of its filled states, over all its element's atoms, and its marks are the means around their 10% and 90% points. Its count includes its share of the bonds, so a formally empty shell has one too.", "Energies are from the Fermi level, and states are counted down to −12 eV, or −17 for Ba 5p. A shell may have gaps between its marks, so its centre is a mean and needn't be a level. Weight in a distant band can pull a mark far out, and the centre too.", "Densities of states are of both spins, and are converged to about 5%, except beside narrow peaks and in dips. Those at the Fermi level are averaged over about 0.1 eV, so beside a steep edge they take in its tail.", "The rest of the states lies in shells that aren't named, such as most elements' outer s, or in no orbital, as between the atoms. Most metals' empty p shells aren't projected on, so their neighbours' counts and shares take in part of that weight.", "The empty d shells of Ba and Sr are projected on for the shares, and not for the counts.", "The d shells of Ba and Sr are wide enough to take in part of the neighbours' states, so their weight at the Fermi level can be too high.", "These states are calculated without spin–orbit coupling, which would split Ba 5p."], "caution": "The crystal's structure or ground state is in some doubt; see the notes after the results.", "structure": {"cell": {"a": 4.581, "b": 6.122, "c": 13.528}, "sites": [["Ba", "4i", 0, 0, 0.3433], ["Sr", "2a", 0, 0, 0], ["Pd", "2d", 0.5, 0, 0.5]], "relaxed_in": "r²SCAN+rVV10", "starting_structure": "a calculated one from the Alexandria database"}, "values": {"filled_shells": {"Ba 5p": {"electrons_per_atom": 6.0, "centre_eV": -14.43, "lower_mark_eV": -14.6, "upper_mark_eV": -14.3}, "Pd 4d": {"electrons_per_atom": 9.7, "centre_eV": -3.1, "lower_mark_eV": -3.3, "upper_mark_eV": -3.0}}, "states_at_the_fermi_level_per_eV_per_atom": 0.5, "mean_states_per_eV_per_atom_in_ranges_from_the_fermi_level": {"−1.5 to 0 eV": 0.64, "−0.3 to 0 eV": 0.53, "0 to 0.3 eV": 0.84, "0 to 1.5 eV": 1.44}, "shares_at_the_fermi_level_percent": {"Ba 5d": 52, "Sr 4d": 21, "Pd 4d": 1, "the rest": 26}, "states_at_the_fermi_level_per_eV_per_atom_of_its_element": {"Ba 5d": 0.51, "Sr 4d": 0.41, "Pd 4d": 0.02}}, "ground_state": {"method": "r²SCAN+rVV10", "program": "our DFT code", "energy_above_hull_meV_per_atom": 0, "magnetic_order": "none"}, "notes_on_the_results": {"notes": ["Within 1.5 eV of the Fermi level the density of states, per eV and atom and averaged over about 0.1 eV, is highest (2.15) at +1.25 eV. Within 1.5 eV of the Fermi level it is lowest (0.26) at the lower end of that range.", "The remaining notes are on the crystal's structure and ground state.", "Learned potentials relaxed some other structures of this formula and put them higher, and DFT didn't calculate them, so one may still be lower."]}, "run_times": {"this_property": ["Our DFT code, r²SCAN+rVV10 single point with density of states, 2 runs (4 atoms, 8×8×8 k-mesh, 15×15×15 k-mesh for the density of states): 24 s each on 16 vCPUs (AMD EPYC).", "Of these, the runs added for the analysis of the shells (methods run: r²SCAN+rVV10) used 6.4 vCPU-minutes.", "Of these, the runs added for the analysis of the Fermi level (methods run: r²SCAN+rVV10) used 6.4 vCPU-minutes.", "A calculation may also rest on runs that weren't added for it."]}}